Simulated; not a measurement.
{"formula": "Ba2Cu3O4F2", "space_group": "I4/mmm", "property": "magnetic ground state among collinear orders", "method": {"name": "r²SCAN+U (U = 3 eV on Cu)", "program": "dft", "known_error": "It can choose the wrong order, or give one to a crystal that really has none, and on three antiferromagnets of divalent Cu in our tests, r²SCAN with a U made the strongest coupling 1.3 to 1.9 times the measured one. Its competing phases and elements may have used any of our builds. Put on one zero, their energies agreed within 0.13 meV per atom in nine of ten, but about one magnetic run in fifty ended in another state."}, "notes": ["The moments are spins alone, and a site's is that within a sphere whose radius is about 0.4 of its atom's shortest bond.", "A label such as Cu1 counts that element's sites, in the structure's order.", "In our tests on ten oxides and oxychlorides of divalent Cu, the gap in r²SCAN with a U missed measured ones by 0.4 eV on average, and was from 1.0 too narrow to 0.4 too wide."], "caution": "Some of these results are doubtful; see the notes after them.", "values": {"magnetic_order": "ferrimagnetic", "kind_of_order_is_decided_in_this_method": false, "net_moment_μB_per_formula_unit": 1.0, "magnetisation_T": 0.073, "site_moments_μB": {"Cu1": 0.65, "Cu2": [0.61, -0.61], "O": 0.09}, "list_of_orders": [{"order": "the ground state's order (spins opposed in half of the Cu1–Cu2 pairs at 2.74 Å, all of the Cu2–Cu2 pairs at 3.88 Å and all at 5.33 Å)", "energy_meV_per_magnetic_atom": -116}, {"order": "spins opposed in half of the Cu1–Cu2 pairs at 2.74 Å, all of the Cu2–Cu2 pairs at 3.88 Å and none at 5.33 Å", "energy_meV_per_magnetic_atom": -115}, {"order": "spins opposed in half of the Cu1–Cu2 pairs at 2.74 Å, half of the Cu2–Cu2 pairs at 3.88 Å and all at 5.33 Å", "energy_meV_per_magnetic_atom": -62}, {"order": "parallel spins", "energy_meV_per_magnetic_atom": 0}]}, "structure": {"cell": {"a": 5.478, "c": 10.694}, "sites": [["Ba", "4e", 0, 0, 0.3176], ["Cu", "2a", 0, 0, 0], ["Cu", "4c", 0, 0.5, 0], ["O", "8h", 0.2477, 0.2477, 0], ["F", "4d", 0, 0.5, 0.25]], "relaxed_in": "r²SCAN+U (U = 3 eV on Cu)", "starting_structure": "a calculated one from the Open Quantum Materials Database"}, "ground_state": {"method": "r²SCAN+U", "program": "dft", "energy_above_hull_meV_per_atom": 30}, "notes_on_the_results": {"notes": ["By their coarse meshes of k-points, the list's energies can be several meV off.", "The magnetic order is undecided, since the lowest states are too close to rank with confidence. One of them has opposed spins and no net moment, and the values are for another. Spins are opposed in half of the Cu1–Cu2 pairs at 2.74 Å and in all of the Cu2–Cu2 pairs at 3.87 Å. The pairs that O bridges at over 140° are Cu–O–Cu at 3.87 Å (179°), all opposed.", "This is the lowest state found from nine collinear starts. The list's distances and energies, per Cu, are from rougher runs with fewer k-points, on the structure relaxed from parallel spins. With the two compared states relaxed and with the full k-points, this state lies 117 meV per Cu below parallel spins. The list leaves out further states, from −62 up. In the list, the state at 0 is a metal.", "The electrons with a U may settle in several states, and this is the lowest that a search found in this cell."]}}